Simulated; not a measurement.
{"formula": "SrV7O12", "space_group": "C2/m", "property": "Bader charges", "method": {"name": "r²SCAN+U (U = 1 eV on V), with Bader's analysis of the density", "program": "our DFT code", "known_error": "In our tests on over 100 crystals, our DFT code's and VASP's mean charges of an element differed by 0.01 e in the median, and by about 0.3 e at most, in perchlorates, where our DFT code's match a calculation with all the electrons."}, "notes": ["Sites are numbered by element in the order of the structure's list, and are given only where an element's atoms differ by 0.05 e or more.", "A Bader charge is not an oxidation state: in a salt it's usually smaller, and in an alloy it also counts how the atoms share the space.", "Our own script averages the atoms' charges, and gives any maximum of the density on a bond between two like atoms of a non-metal or metalloid to those atoms.", "Electrons between the atoms, as in an electride, count as an atom's unless the density has a maximum there.", "The remaining notes are on the crystal's structure and ground state.", "r²SCAN+U can choose the wrong magnetic order, or give one to a crystal that really has none.", "With a U, an order of the d orbitals can distort a crystal far more than it really does."], "caution": "The crystal's structure or ground state is in some doubt; see the notes after the results.", "structure": {"cell": {"a": 10.556, "b": 7.486, "c": 7.453, "beta": 134.84}, "sites": [["Sr", "2a", 0, 0, 0], ["V", "2b", 0, 0.5, 0], ["V", "2c", 0, 0, 0.5], ["V", "2d", 0, 0.5, 0.5], ["V", "4e", 0.25, 0.25, 0], ["V", "4f", 0.25, 0.25, 0.5], ["O", "4i", 0.1804, 0, 0.4893], ["O", "4i", 0.1872, 0, 0.8748], ["O", "8j", 0.0079, 0.3111, 0.191], ["O", "8j", 0.1895, 0.3171, 0.6917]], "relaxed_in": "r²SCAN+U (U = 1 eV on V)", "starting_structure": "a guess, made by putting other elements into another crystal's structure, and relaxing or resizing it with learned potentials"}, "values": {"mean_charges_e": {"Sr": 1.61, "V": 1.99, "O": -1.29}, "charges_of_unlike_sites_e": {"V1": 1.95, "V2": 1.93, "V3": 1.95, "V4": 1.98, "V5": 2.07}, "mean_basin_volumes_Å3": {"Sr": 14.4, "V": 8.0, "O": 11.5}}, "ground_state": {"method": "r²SCAN+U", "program": "our DFT code", "energy_above_hull_meV_per_atom": 107, "magnetic_order": "ferromagnetic"}, "notes_on_the_results": {"notes": ["The remaining notes are on the crystal's structure and ground state.", "The crystal's relaxation began in space group Im-3 with 20 atoms in the primitive cell, and didn't keep that symmetry.", "The crystal comes out as a metal with its U, which suits insulators: a U favours moments, and an order of charges or orbitals that would open a gap can be missed."]}, "run_times": {"this_property": ["Our DFT code, r²SCAN+U single point with Bader charges (20 atoms, 500 k-points, spin-polarised): 84 s on 16 vCPUs (AMD EPYC)."]}}